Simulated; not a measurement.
{"formula": "Rb2RuBr6", "space_group": "Fm-3m", "property": "Bader charges", "method": {"name": "r²SCAN+rVV10, with Bader's analysis of the density", "program": "our DFT code", "known_error": "In our tests on over 100 crystals, our DFT code's and VASP's mean charges of an element differed by 0.01 e in the median, and by about 0.3 e at most, in perchlorates, where our DFT code's match a calculation with all the electrons."}, "notes": ["A Bader charge is not an oxidation state: in a salt it's usually smaller, and in an alloy it also counts how the atoms share the space.", "Our own script averages the atoms' charges, and gives any maximum of the density on a bond between two like atoms of a non-metal or metalloid to those atoms.", "The remaining notes are on the crystal's structure and ground state.", "Without a U, the gap in r²SCAN+rVV10 of a compound with moments on an open d shell can be several times too narrow.", "r²SCAN+rVV10 can choose the wrong magnetic order, or give one to a crystal that really has none."], "caution": "The crystal's structure or ground state is in some doubt; see the notes after the results.", "values": {"mean_charges_e": {"Rb": 0.86, "Ru": 1.11, "Br": -0.47}, "mean_basin_volumes_Å3": {"Rb": 27.5, "Ru": 13.9, "Br": 34.4}}, "structure": {"cell": {"a": 10.33}, "sites": [["Rb", "8c", 0.25, 0.25, 0.25], ["Ru", "4a", 0, 0, 0], ["Br", "24e", 0.2412, 0, 0]], "relaxed_in": "r²SCAN+rVV10", "starting_structure": "a calculated one, made by putting other elements into a structure from the Materials Project or the Crystallography Open Database and relaxing it with the learned potential PET-OMat"}, "ground_state": {"method": "r²SCAN+rVV10", "program": "our DFT code", "energy_above_hull_meV_per_atom": 0, "magnetic_order": "ferromagnetic", "kind_of_order_is_decided_in_this_method": false}, "notes_on_the_results": {"notes": ["The remaining notes are on the crystal's structure and ground state.", "The magnetic order is undecided, since the lowest states are too close to rank with confidence.", "A distortion to a lower symmetry strains the crystal by up to 0.4%, which is averaged out in the structure that is given.", "The ground state leaves out spin–orbit coupling, which is strong on Ru, and can change or remove the moments, and with them the order and any gap."]}, "run_times": {"this_property": ["Our DFT code, r²SCAN+rVV10 single point with Bader charges (9 atoms, 5×5×5 k-mesh, spin-polarised): 12 s on 16 vCPUs (Intel Xeon)."]}}